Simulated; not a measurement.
{"formula": "MgPu2O8", "space_group": "C2/m", "property": "relaxed structure and formation energy", "method": {"name": "r²SCAN", "program": "dft", "known_error": "On compounds of Pa to Cm in our tests, with or without rVV10, it missed over 50 measured formation enthalpies by 0.07 to 0.08 eV per atom and 147 volumes by 2.2% on average."}, "notes": ["A learned potential took the relaxation's first steps, and DFT finished it. No distortion of lower symmetry was looked for, except any that an order of spins or orbitals brings, so the crystal may be unstable against one.", "The values with spin–orbit coupling rest on a further run, with no atom moved and the spins started along c. All the others leave it out. With Pa to Cm we haven't tested the coupling's effect on the formation energy against measurement, and it can differ much between functionals and between programs.", "The hull is built from a list of measured and predicted phases of these elements, in the same method. Most of those were relaxed by a learned potential and then loosely by DFT, which in a few left the potential's cell as it was.", "In our tests the cohesive energies of Th to Cm missed by up to 1 eV per atom.", "The density takes Pu's mass number as 244.", "A label such as O1 counts that element's sites, in the structure's order.", "The formation energy is relative to hcp Mg, distorted δ-Pu (not its usual form, antiferromagnetic in r²SCAN, unlike the real metal) and O₂ molecules.", "Our list of phases has no other structure of this formula, so none was compared.", "A partly filled 5f shell has several states in r²SCAN, and a calculation can end in one that is up to 0.1 eV per atom above the lowest, with another gap and another ranking of the magnetic orders.", "The moments on plutonium are the spins alone, without the orbital moment, which opposes the spin and is usually as large or larger. The real moments on plutonium, and their order, may be quite different, or they may vanish.", "Plutonium has no stable isotope, so this crystal is radioactive.", "Its gap is called direct or indirect in the zone of the magnetic cell, which is twice as large as the crystal's primitive cell and folds its bands. r²SCAN puts the filled 5f levels of plutonium too high and the empty ones too low, so the real gap may be much wider than r²SCAN's, as it was by 1.5 to 2 eV in our tests of three dioxides.", "With spin–orbit coupling a gap in r²SCAN is usually too narrow, so it needn't be nearer the real one than the gap without.", "r²SCAN can choose the wrong magnetic order, or give one to a crystal that really has none."], "values": {"formation_energy_eV_per_atom": -2.372, "energy_above_hull_meV_per_atom": 129, "cohesive_energy_eV_per_atom": 5.18, "band_gap_eV": 1.77, "gap_is_direct": false, "least_direct_gap_eV": 1.84, "density_g_per_cm3": 7.52, "volume_Å3_per_atom": 12.85, "magnetic_order": "antiferromagnetic", "kind_of_order_is_decided_in_this_method": true, "net_moment_μB_per_formula_unit": 0.0, "formation_energy_with_spin_orbit_eV_per_atom": -2.448, "band_gap_with_spin_orbit_eV": 1.18, "dimensions_of_bonding": 3, "is_polar": false, "nearest_neighbours_Å": {"Pu–O": 1.84, "Mg–O": 2.01}, "neighbours": {"Mg": "6 O (2 at 2.01 and 4 at 2.14 Å) [MgO₆ octahedron, angles 84 to 96°]", "Pu": "6 O (4 at 1.84 to 1.93 and 2 at 2.38 to 2.63 Å) [2 more O at 3.15 Å]", "O1": "1 Pu at 1.84 Å and 1 Mg at 2.01 Å", "O2": "3 Pu (1 at 1.93, 1 at 2.38 and 1 at 2.63 Å)", "O3": "1 Pu at 1.84 Å and 1 Mg at 2.14 Å"}, "shortest_distances_of_other_pairs_Å": {"Pu–Pu": 3.4, "Mg–Pu": 3.65}, "lowest_mixture_of_other_formulas": [{"formula": "PuO2", "space_group": "Fm-3m", "share_of_atoms": 0.545, "formation_energy_eV_per_atom": -3.581, "structure_is_from": "the Materials Project"}, {"formula": "O2", "space_group": "C2/m", "share_of_atoms": 0.273, "formation_energy_eV_per_atom": -0.028, "structure_is_from": "the Materials Project"}, {"formula": "MgO", "space_group": "Fm-3m", "share_of_atoms": 0.182, "formation_energy_eV_per_atom": -2.973, "structure_is_from": "the Materials Project"}], "energy_above_that_mixture_meV_per_atom": 129}, "structure": {"cell": {"a": 9.124, "b": 6.538, "c": 4.799, "beta": 99.13}, "sites": [["Mg", "2a", 0, 0, 0], ["Pu", "4i", 0.3534, 0, 0.7332], ["O", "4i", 0.1525, 0, 0.7403], ["O", "4i", 0.4332, 0, 0.2302], ["O", "8j", 0.1396, 0.2197, 0.2453]], "relaxed_in": "r²SCAN", "before_relaxation": {"source": "a calculated one from the Alexandria database", "space_group": "C2/m", "cell": {"a": 9.453, "b": 6.706, "c": 4.771, "beta": 95.94}, "sites": [["Mg", "2a", 0, 0, 0], ["Pu", "4i", 0.3605, 0, 0.7408], ["O", "4i", 0.1624, 0, 0.7486], ["O", "4i", 0.4304, 0, 0.2349], ["O", "8j", 0.1309, 0.2229, 0.2401]]}}, "notes_on_the_results": {"notes": ["Through its 6 O, Mg shares corners with 6 Pu. Through its 6 O, Pu shares edges with 2 Pu, and corners with 3 Mg and 2 Pu (Pu–O–Pu 147°).", "The strongest bonds, judged by their lengths, form a three-dimensional network, which would be layers without the Pu–O bonds of 2.63 Å or more."]}, "run_times": {"relaxation_and_ground_state": ["The learned potential PET-OMat, first guess at the structure, which DFT may not use (11 atoms): 10 s on 4 vCPUs (AMD EPYC).", "r²SCAN single point, 13 runs: from 12 s (11 atoms, 48 k-points, light settings) to 57 s (22 atoms, 24 k-points, spin-polarised, light settings) on 4 vCPUs (Intel Xeon), summing to 6.9 min.", "r²SCAN single point, 19 runs (spin-polarised): from 10 s (22 atoms, 24 k-points, light settings) to 60 s (22 atoms, 144 k-points) on 16 vCPUs (Intel Xeon), summing to 9.3 min.", "r²SCAN relaxation (11 atoms, 72 k-points, spin-polarised, 10 steps): 49 s on 16 vCPUs (Intel Xeon).", "r²SCAN single point with band energies, 4 runs (22 atoms, spin-polarised): from 23 s (24 k-points, bands at 14 k-points) to 65 s (144 k-points, bands at 93 k-points) on 16 vCPUs (Intel Xeon), summing to 3.2 min.", "r²SCAN+SOC single point with band energies, 2 runs (22 atoms, 24 k-points): 3.4 min (bands at 14 k-points) and 15 min (with a search for the band edges over many further k-points) on 16 vCPUs (Intel Xeon).", "Together these used 9.0 vCPU-hours."]}}